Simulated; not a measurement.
{"formula": "LiCaPuO5", "space_group": "C2/c", "property": "band gap", "method": {"name": "HSE06, without phonons or spin–orbit coupling", "program": "dft", "known_error": "We have no test on such magnets, and in our tests on four magnetic dioxides of actinides HSE06 missed the measured gap by 0.3 eV on average."}, "notes": ["Spin–orbit coupling, which is left out, splits a partly filled f shell, and may change this gap markedly.", "Coordinates of k are in the reciprocal axes of the conventional cell.", "The remaining notes are on the crystal's structure and ground state.", "A partly filled 5f shell has several states in r²SCAN, and a calculation can end in one that is up to 0.1 eV per atom above the lowest, with another gap and another ranking of the magnetic orders.", "r²SCAN puts the filled 5f levels of plutonium too high and the empty ones too low, so the real gap may be much wider than r²SCAN's, as it was by 1.5 to 2 eV in our tests of three dioxides.", "r²SCAN can choose the wrong magnetic order, or give one to a crystal that really has none."], "caution": "The crystal's structure or ground state is in some doubt; see the notes after the results.", "structure": {"cell": {"a": 6.733, "b": 9.196, "c": 7.833, "beta": 114.55}, "sites": [["Li", "4e", 0, 0.0572, 0.25], ["Ca", "4e", 0, 0.4189, 0.25], ["Pu", "4c", 0.25, 0.25, 0], ["O", "4e", 0, 0.6664, 0.25], ["O", "8f", 0.0339, 0.203, 0.087], ["O", "8f", 0.2477, 0.445, 0.0991]], "relaxed_in": "r²SCAN", "starting_structure": "a calculated one from the Alexandria database"}, "values": {"band_gap_eV": 3.08, "gap_type": "indirect", "valence_top_at": "zone-boundary point k = (0, 1, 0)", "conduction_bottom_at": "Γ", "least_direct_gap_eV": 3.14, "least_direct_gap_at": "zone-boundary point k = (0, 1, 0)", "band_gap_with_spin_orbit_eV": null}, "ground_state": {"method": "r²SCAN", "program": "dft", "energy_above_hull_meV_per_atom": 23, "band_gap_eV": 1.7, "band_gap_with_spin_orbit_eV": 1.34, "magnetic_order": "antiferromagnetic"}, "notes_on_the_results": {"notes": ["HSE06 with spin–orbit coupling isn't set up here for magnets. The change that the coupling makes in r²SCAN would leave a gap of 2.72 eV, but what it does to this partly filled shell there needn't hold in HSE06.", "The remaining notes are on the crystal's structure and ground state.", "The ground state's moments on plutonium are the spins alone, without the orbital moments that spin–orbit coupling brings. The real moments on plutonium, and their order, may be quite different, or they may vanish."]}, "run_times": {"this_property": ["HSE06 single point with band energies, 2 runs (16 atoms, 45 k-points, spin-polarised): 5.5 min (bands at 7 k-points) and 8.1 min (bands at 5 k-points) on 16 vCPUs (Intel Xeon).", "PBEsol+U single point, 2 runs (16 atoms, 12 k-points, spin-polarised): 19 s each on 4 vCPUs (Intel Xeon).", "PBEsol+U search for the lowest filling of the orbitals (16 atoms, 12 k-points, spin-polarised, light settings): 14 s on 4 vCPUs (Intel Xeon).", "Together these used 3.7 vCPU-hours."]}}